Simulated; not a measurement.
{"formula": "Ca2Ir2In", "space_group": "C2/c", "property": "relaxed structure and formation energy", "method": {"name": "r²SCAN", "program": "our DFT code", "known_error": "On alloys and other crystals with few anions or none in our tests, it missed measured formation enthalpies by 0.05 eV per atom and volumes by 1.5% on average. Its competing phases and elements may have used any of our builds. Put on one zero, their energies agreed within 0.13 meV per atom in nine of ten, but about one magnetic run in fifty ended in another state."}, "notes": ["A learned potential took the relaxation's first steps, and DFT finished it. No distortion of lower symmetry was looked for, except any that an order of spins or orbitals brings, so the crystal may be unstable against one.", "The values with spin–orbit coupling rest on a further run, with no atom moved. All the others leave it out. In our tests on six compounds, our DFT code and VASP differed by 0.01 eV per atom on average in the coupling's effect on the formation energy.", "The hull is built from a list of measured and predicted phases of these elements, in the same method. Most of those were relaxed by a learned potential and then loosely by DFT, which in a few left the potential's cell as it was.", "In our tests the cohesive energies of 22 transition metals missed by 0.4 eV per atom on average, and a compound carries its elements' errors in proportion.", "The states at the Fermi level are averaged over about 0.1 eV.", "The formation energy is relative to fcc Ca, fcc Ir and tetragonal In."], "values": {"formation_energy_eV_per_atom": -0.528, "energy_above_hull_meV_per_atom": 33, "cohesive_energy_eV_per_atom": 4.69, "band_gap_eV": 0.0, "states_at_fermi_level_per_eV_per_atom": 0.58, "unenhanced_sommerfeld_coefficient_mJ_per_K2_per_mol_of_atoms": 1.37, "density_g_per_cm3": 8.59, "volume_Å3_per_atom": 22.4, "magnetic_order": "none", "formation_energy_with_spin_orbit_eV_per_atom": -0.512, "band_gap_with_spin_orbit_eV": 0.0, "states_at_fermi_level_with_spin_orbit_per_eV_per_atom": 0.66, "dimensions_of_bonding": 3, "is_polar": false, "nearest_neighbours_Å": {"Ir–Ir": 2.46, "Ir–In": 2.69, "Ca–Ir": 2.98}, "neighbours": {"Ca": "6 Ir at 2.98 to 3.21 Å, 4 In at 3.27 to 3.54 Å and 5 Ca at 3.67 to 3.78 Å", "Ir": "1 Ir at 2.46 Å, 2 In at 2.69 and 2.72 Å and 6 Ca at 2.98 to 3.21 Å", "In": "4 Ir (2 at 2.69 and 2 at 2.72 Å) and 8 Ca at 3.27 to 3.54 Å"}, "lowest_mixture_of_other_formulas": [{"formula": "CaIr2", "space_group": "P6_3/mmc", "share_of_atoms": 0.6, "formation_energy_eV_per_atom": -0.545, "structure_is_by_analogy": true}, {"formula": "CaIn", "space_group": "I4/mmm", "share_of_atoms": 0.4, "formation_energy_eV_per_atom": -0.586, "structure_is_from": "the Materials Project"}], "energy_above_that_mixture_meV_per_atom": 33}, "structure": {"cell": {"a": 10.205, "b": 5.668, "c": 7.988, "beta": 104.1}, "sites": [["Ca", "8f", 0.1473, 0.1458, 0.1457], ["Ir", "8f", 0.144, 0.345, 0.5103], ["In", "4e", 0, 0.6178, 0.25]], "relaxed_in": "r²SCAN", "before_relaxation": {"source": "a calculated one, made by putting other elements into a structure from the Materials Project or the Crystallography Open Database and relaxing it with the learned potential PET-OMat", "space_group": "C2/c", "cell": {"a": 10.285, "b": 5.738, "c": 8.013, "beta": 104.23}, "sites": [["Ca", "8f", 0.1475, 0.1446, 0.1459], ["Ir", "8f", 0.1438, 0.346, 0.5098], ["In", "4e", 0, 0.6187, 0.25]]}}, "notes_on_the_results": {"notes": ["Another structure of this formula, one from Alexandria in space group Immm, lies 21 meV per atom below the crystal. That structure has a formation energy of −0.549 eV per atom and 22.0 Å³ per atom, and is listed with 5 atoms in its primitive cell. On its own mesh of k-points, that structure's gap is zero in r²SCAN.", "No lower state came from starting with parallel or opposed spins."]}, "run_times": {"relaxation_and_ground_state": ["The learned potential PET-MAD, first guess at the structure, which DFT may not use (10 atoms): 11 s on 4 vCPUs (AMD EPYC).", "Our DFT code, r²SCAN single point, 2 runs (10 atoms): 16 s (48 k-points, spin-polarised) and 19 s (144 k-points, light settings) on 4 vCPUs (Intel Xeon).", "Our DFT code, r²SCAN single point, 9 runs: from 7 s to 17 s (both of those: 10 atoms, 144 k-points, spin-polarised, light settings) on 16 vCPUs, summing to 1.7 min.", "Our DFT code, r²SCAN relaxation (10 atoms, 192 k-points, 6 steps): 21 s on 16 vCPUs (AMD EPYC).", "Our DFT code, r²SCAN single point with band energies (10 atoms, 200 k-points, bands at 297 k-points): 30 s on 16 vCPUs (Intel Xeon).", "Our DFT code, r²SCAN single point with density of states (10 atoms, 90 k-points, 720-point k-mesh for the density of states): 10 s on 16 vCPUs (AMD EPYC).", "Our DFT code, r²SCAN+SOC single point with density of states (10 atoms, 90 k-points, 720-point k-mesh for the density of states): 46 s on 16 vCPUs (AMD EPYC).", "Together these used 59 vCPU-minutes."]}}